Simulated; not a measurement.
{"formula": "YbPdIn2", "space_group": "Cmcm", "property": "dilute substitutional solute", "of": {"solute": "Cu"}, "method": {"name": "r²SCAN supercell, relaxed in a fixed cell and corrected for its strain", "program": "dft", "known_error": "In pure non-magnetic metals, plain r²SCAN missed 22 measured heats of solution by 0.13 eV on average and up to 0.5, 32 changes of volume by 0.6 Å³ and up to 3.8, with transition metals' the worst, and 18 bindings with a vacancy by 0.07 eV and up to 0.2, and all three heats at saturation were 0.3 to 0.7 eV too high; no compound was checked."}, "notes": ["One atom of Cu took the place of one of Pd or In or Yb in a supercell of 48 atoms that repeats every 10.3 Å, and the atoms were relaxed in the fixed cell. Each of three unlike sites was calculated.", "The values leave out spin–orbit coupling.", "The remaining notes are on the crystal's structure and ground state.", "r²SCAN binds trivalent Yb too weakly, by about 0.6 eV for each Yb atom beyond its usual error, and divalent YbCl₂ by 0.4, in our tests against measurement. It also puts Yb's filled 4f levels too high, which narrows the gap of a compound of divalent Yb or closes it."], "caution": "Some of these results are doubtful; see the notes after them.", "structure": {"cell": {"a": 4.442, "b": 10.342, "c": 7.767}, "sites": [["Yb", "4c", 0, 0.0681, 0.25], ["Pd", "4c", 0, 0.784, 0.25], ["In", "8f", 0, 0.3576, 0.0519]], "relaxed_in": "r²SCAN", "starting_structure": "a calculated one from the Materials Project"}, "values": {"replaces": "Pd", "heat_of_solution_from_its_element_eV": 0.06, "chemical_potential_of_the_replaced_atom_for_that_heat_from_its_element_eV": -1.17, "heat_of_solution_at_saturation_eV": 0.07, "change_of_volume_Å3_per_solute_atom": -2.8}, "ground_state": {"method": "r²SCAN", "program": "dft", "energy_above_hull_meV_per_atom": 0, "magnetic_order": "none"}, "notes_on_the_results": {"notes": ["Its heat of solution on Pd is 0.06 eV, counted from fcc Cu (space group Fm-3m). That is for the growth of the host that favours the solute most, with a chemical potential, counted from the element at 0 K, of −1.17 eV for Pd, in equilibrium with solid YbIn₂ from the Materials Project. The heat would be 0.58 eV on In and 1.17 eV on Yb, in the growth that favours each. So those differences needn't be site preferences. The Cu prefers the site of Pd to that of In by 0.74 eV where the host is grown poorest in Pd, the site of Pd to that of In by 0.15 eV where it is poorest in In, and the site of Pd to that of In by 0.66 eV where it is poorest in Yb. At saturation the heat on Pd is 0.07 eV, with chemical potentials, counted from the elements at 0 K, of −0.01 eV for Cu and −1.17 eV for Pd, in equilibrium with solid YbIn₂ from the Materials Project, solid YbCu₄In from the Materials Project and solid Yb₂PdIn₈ (structure by analogy). That heat depends on how stable solid Yb₂PdIn₈ really is, for which only a predicted structure was used. The higher the heat at saturation, the less dissolves.", "With the Cu on Pd, relaxing moves the nearest atoms: 6 In by 0.04 Å inwards; 3 Yb by 0.02 Å outwards on average. The Cu stays on the site, and as nearest neighbours has 6 In at 2.71 to 2.78 Å and 3 Yb at 2.99 to 3.14 Å. By the cell's stress and the host's bulk modulus, each atom of Cu would shrink the crystal by 2.8 Å³, or 12% of a mean atom's volume. The Cu has next to no moment.", "On In the Cu would change the volume by −9.6 Å³, and has 3 Pd at 2.77 Å, 4 In at 2.90 to 3.17 Å and 3 Yb at 3.24 Å. On Yb it would change the volume by −5.1 Å³, ends 1.19 Å off the site, and has 2 Pd at 2.71 to 2.78 Å and 4 In at 2.71 to 2.78 Å.", "No site between the atoms was calculated. Each cell was relaxed again after the Cu had been pushed 0.3 Å off its place, so that no symmetry could hold it. That lowered the cell's energy by 0.22 eV for the lone Cu on Yb, and the results above are for that form. A lower form may still have been missed. Zero-point motion and the entropy of vibrations are left out.", "The remaining notes are on the crystal's structure and ground state.", "Learned potentials relaxed some other structures of this formula and put them higher, and DFT didn't calculate them, so one may still be lower.", "Spin–orbit coupling takes the ground state's density of states at the Fermi level from 0.73 to 1.71 per eV per atom. So large a change may come from a sharp peak, and is then unreliable."]}, "run_times": {"this_property": ["Choice of a supercell: 3 s on 16 vCPUs (AMD EPYC).", "r²SCAN single point, 11 runs: from 8 s (8 atoms, 864 k-points) to 15 min (48 atoms, 144 k-points) on 16 vCPUs, summing to 49 min.", "r²SCAN relaxation in a fixed cell, 10 runs (48 atoms, 3×3×3 k-mesh): from 44 s (4 steps) to 3.2 min (5 steps) on 16 vCPUs, summing to 20 min.", "Together these used 18 vCPU-hours.", "Its runs, timed or not, include those on the perfect crystal, but not any shared ones behind its elements' energies and its competing phases."]}}